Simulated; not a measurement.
{"formula": "Sc3IrZn2", "space_group": "Cmmm", "property": "optical response and colour of a metal", "method": {"name": "r²SCAN", "program": "dft", "known_error": "In our tests on 21 metals, its reflectance near 633 nm missed the measured one by 4 percentage points in the median, but by 19 to 28 in copper, TiN and AuAl₂, and in an earlier test by 38 in VN."}, "notes": ["The spectrum is that of independent particles, without local fields or spin–orbit coupling. The free electrons' damping isn't calculated, but taken as 0.1 eV. The transitions between bands are smeared by 0.1 eV, and their lifetimes, which would smooth peaks and dips, are left out.", "A reflectance is a flat surface's at normal incidence, and the colour is that of its mirror reflection in daylight. They and ε are means over polarisations. The film is free-standing and has that mean ε, and the sunlight is AM1.5G. The sphere is far smaller than the wavelength, and a value for a range is a mean over photon energy.", "The lowest plasmon is taken as the first energy at which ε₁ rises through zero with an ε₂ under 2, or under 5 if that zero is sharp. The strongest peak of energy loss can lie far higher. Over 8 eV ε₁ often grazes zero, so the plasmon can be many eV wide, and another zero could have counted. Its energy hasn't been tested against measurement."], "structure": {"cell": {"a": 4.664, "b": 13.935, "c": 3.275}, "sites": [["Sc", "2a", 0, 0, 0], ["Sc", "4i", 0, 0.3404, 0], ["Ir", "2c", 0.5, 0, 0.5], ["Zn", "4j", 0, 0.1707, 0.5]], "relaxed_in": "r²SCAN", "starting_structure": "a calculated one from the Alexandria database"}, "values": {"unscreened_plasma_energy_of_free_electrons_eV": 3.99, "least_unscreened_plasma_energy_over_polarisations_eV": 3.36, "polarisation_of_plasmon_and_onset": "along c", "lowest_plasmon_eV": 13.47, "interband_onset_eV": null, "reflectance_percent": {"450 nm": 44, "550 nm": 46, "633 nm": 52, "650 nm": 53}, "permittivity_at_633_nm": {"ε1": -1.6, "ε2": 17}, "interband_ε2": {"0.5 eV": 49, "0.75 eV": 33, "1 eV": 23, "1.25 eV": 22, "1.5 eV": 19, "2 eV": 16, "3 eV": 12, "5 eV": 11}, "plasmonic_quality_−ε1/ε2_at_633_nm": 0.09, "colour_CIELAB": {"L*": 74, "a*": 3, "b*": 3, "C*": 5}, "sunlight_absorbed_by_an_opaque_piece_percent": 46, "daylight_through_a_10_nm_film_percent": 31, "width_of_hyperbolic_range_eV": 0.0, "absorption_of_a_small_sphere_in_water_um2_per_um3": {"400 to 700 nm": 18, "700 to 1350 nm": 6.7}, "mean_interband_ε2_from_800_to_2500_nm": 27}, "ground_state": {"method": "r²SCAN", "program": "dft", "energy_above_hull_meV_per_atom": 4, "magnetic_order": "none"}, "notes_on_the_results": {"notes": ["The free electrons' plasma energy is 3.99 eV (4.1 along a, 3.4 along b and 4.5 along c). The plasmon is given for light polarised along c, where the crystal conducts best. That polarisation's ε₁ first rises through zero at 2.13 eV, but with an ε₂ of 11 that is too damped to count as a plasmon. The lowest zero that is sharp, or has little loss, is the plasmon at 13.47 eV.", "Up to 8 eV, the mean ε₂ of the transitions between bands has a local peak of 13 at 4.6 eV. For light polarised along c, the ε₂ of the transitions between bands is already over 1 at 0.3 eV, the lowest energy that is looked at, so no onset is given. A clear window, in which it stays under 1 just above the plasmon, is looked for only where the plasmon lies under 5 eV.", "At 633 nm, depending on the polarisation, it reflects 51% along a, 57% along b and 49% along c, a contrast of 8 points.", "The absorption of a small sphere of it in water has no strong, clear peak between 0.5 and 5 eV, but rises to 46 μm² per μm³ by 5 eV. The sphere's plasmon needs ε₁ near −3.5 and a small ε₂.", "From 0.76 eV to 1.78 eV, ε₁ is negative for one polarisation and positive for another, and that is the widest of several such stretches. But to count as hyperbolic it has to be larger in size than ε₂ in both, and no such range is 0.05 eV wide. Within that stretch it comes nearest at 1.16 eV, where ε is −9.4 + 21i along a, 11 + 27i along b and −9.0 + 20i along c."]}, "run_times": {"this_property": ["r²SCAN single point with independent-particle optics (6 atoms, 560 k-points, 140-point k-mesh for the optics, 90 bands, k·p interpolation between the k-points): 64 s on 4 vCPUs (AMD EPYC)."]}}